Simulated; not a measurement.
{"material": "amorphous Hf₄₆Al₃₄La₂₀ oxide", "family": "amorphous high-κ oxides", "design": {"base": "Hf", "second": "La", "second_percent": 20, "third": "Al", "third_percent": 34, "fourth": null, "fourth_percent": 0, "nitrogen": 0}, "nominal_atomic_percent": {"Al": 12.45, "Hf": 16.85, "La": 7.33, "O": 63.37}, "method": "One cell of this glass, which learned potentials quenched from the melt and DFT then relaxed. One cell's values scatter about the glass's. Springs kept the hot anions from pairing. So fast a quench leaves more disorder than a real glass has, and the composition may really crystallise or unmix. VASP then calculated the cells in r²SCAN+rVV10 at one k-point, without spin. A cell counts as relaxed if no force is over 0.15 eV/Å. A learned potential proposes how the ions follow a strain or a field, and directions in which it slides are pinned. That can leave one cell's modulus a fifth too high. The moduli are Voigt's averages, an upper bound. Neighbours are counted within 1.32 times the cation's usual distance to its three nearest anions, and their means are over the cations. The mean bond length averages each kind of bond's median. The formation energy is from the elements' crystals and molecules, whose runs had their own cutoff and k-meshes, with no correction. The electrons' responses are plain r²SCAN's. The spectrum is of independent electrons on a finer mesh, with the empty bands raised by HSE06's shift. Tauc's line is fitted where α is 30,000 to 200,000 per cm, and no gap is given where it ends well below the cells' lowest transitions. The index is at 633 nm, from ε∞ in a finite field, with that spectrum's dispersion.", "check_against_measurements": {"summary": "Against measurements on dense films and bulk glasses of oxides and oxynitrides, this method's mean error, and its root-mean-square error in a change, were: density 1% low and 5% (45 cases); Young's modulus 18% low and 21% (29 cases); index 1% high and 3% (34 cases); dielectric constant κ 3% low and 37% (76 cases); Tauc gap 13% low and 23% (31 cases, and 1 with no value). Over amorphous materials of all sorts, they were 1% high and 2% for 50 bond lengths, and 1% high and 13% for 53 coordination numbers. No formation energy or thermal conductivity was compared.", "properties": {"density": {"bar": "met", "least_change_taken_as_resolved": "12%"}, "Young's modulus": {"bar": "missed, with an error in a change of 21% (23% among films), against a bar of 11% and 64% for predicting no change", "least_change_taken_as_resolved": "26%"}, "refractive index": {"bar": "missed, with an error in a change of 4.1% among films, against a bar of 3.5% and 19% for predicting no change", "least_change_taken_as_resolved": "7%"}, "dielectric constant κ": {"bar": "missed, with an error in a change of 37% (45% among films), against a bar of 15% and 90% for predicting no change", "least_change_taken_as_resolved": "57%"}, "Tauc gap": {"bar": "missed, with an error in a change of 23%, against a bar of 9% and 39% for predicting no change", "least_change_taken_as_resolved": "26%"}, "mean bond length": {"bar": "missed, with an error in a change of 2.7% among films, against a bar of 2% and 22% for predicting no change", "least_change_taken_as_resolved": "4%"}, "mean coordination number": {"bar": "missed, with an error in a change of 13% (15% among films), against a bar of 10% and 69% for predicting no change", "least_change_taken_as_resolved": "17%"}}}, "atoms_in_the_cell": {"Al": 12, "Hf": 17, "La": 8, "O": 64}, "density_g_per_cm3": 7.058, "youngs_modulus_gpa": 120.2, "mean_coordination": 5.919, "mean_bond_length_angstrom": 2.122, "formation_energy_ev_per_atom": -3.593, "static_dielectric_constant": 18.785, "refractive_index": 1.973, "tauc_gap_ev": 5.797, "bulk_modulus_gpa": 109.456, "shear_modulus_gpa": 45.635, "electronic_dielectric_constant": 3.795, "hse06_gap_between_levels_at_gamma_ev": 5.547, "failures": [], "structure_from_the_learned_potential": {"cubic_cell_side_angstrom": 10.933, "positions_angstrom": {"Al": [[1.889, 3.301, 4.387], [10.419, 7.939, 0.827], [3.755, 9.263, 9.459], [7.595, 2.99, 6.282], [6.044, 0.556, 6.125], [9.325, 5.827, 8.559], [6.502, 4.639, 8.79], [7.061, 3.95, 3.863], [3.668, 1.009, 5.172], [4.571, 3.463, 6.231], [2.237, 6.561, 0.054], [6.688, 6.8, 10.44]], "Hf": [[3.115, 0.836, 10.456], [0.791, 8.523, 8.624], [1.503, 0.209, 2.964], [6.937, 9.587, 0.772], [7.05, 8.613, 8.024], [9.705, 2.769, 8.664], [9.675, 9.37, 3.409], [3.799, 5.726, 3.66], [5.773, 8.884, 4.737], [0.702, 5.651, 6.749], [2.128, 8.72, 5.029], [8.472, 6.999, 5.522], [1.735, 3.764, 9.154], [9.74, 2.098, 3.728], [7.114, 6.689, 2.503], [4.112, 8.52, 1.908], [9.049, 10.626, 6.776]], "La": [[0.165, 5.817, 3.033], [1.419, 0.922, 7.329], [4.69, 4.418, 0.56], [8.509, 3.649, 0.735], [6.42, 1.355, 9.216], [5.447, 1.212, 2.423], [4.198, 6.561, 7.41], [10.371, 0.149, 0.174]], "O": [[6.529, 9.851, 6.414], [7.672, 8.3, 3.933], [7.253, 5.619, 0.758], [7.489, 1.299, 6.662], [10.116, 3.628, 2.515], [2.889, 9.52, 3.137], [0.152, 9.149, 1.926], [9.029, 10.902, 4.72], [3.826, 9.614, 0.304], [5.053, 8.466, 8.536], [0.467, 2.14, 9.686], [6.528, 7.317, 6.241], [2.567, 7.701, 9.615], [8.656, 3.264, 4.966], [2.144, 10.184, 9.08], [7.458, 2.617, 2.718], [7.399, 8.415, 10.067], [9.098, 7.216, 1.825], [9.582, 4.537, 9.741], [3.183, 1.306, 3.455], [4.758, 1.561, 6.68], [7.851, 3.622, 7.887], [2.601, 4.243, 3.05], [0.662, 6.637, 0.795], [9.472, 5.719, 6.743], [5.224, 4.247, 7.662], [10.514, 8.829, 10.226], [10.133, 7.54, 4.455], [3.443, 6.657, 1.384], [1.694, 0.505, 0.959], [10.025, 1.436, 7.184], [8.799, 8.496, 6.874], [10.914, 9.976, 7.482], [5.343, 5.869, 9.717], [6.52, 0.51, 0.446], [2.621, 10.681, 5.79], [7.901, 5.562, 4.0], [0.861, 4.651, 5.034], [7.606, 6.23, 8.825], [2.369, 5.126, 7.773], [7.912, 10.411, 8.493], [4.2, 2.071, 0.607], [6.461, 3.508, 10.19], [0.274, 3.844, 7.705], [5.687, 4.814, 2.847], [5.22, 7.325, 3.42], [6.14, 3.317, 5.265], [0.75, 1.922, 4.272], [2.464, 4.849, 10.619], [1.558, 7.628, 6.729], [2.973, 2.693, 5.655], [0.565, 9.882, 4.344], [5.96, 7.714, 0.981], [4.572, 0.018, 9.313], [10.365, 0.665, 2.438], [4.1, 5.088, 5.449], [5.73, 9.74, 2.509], [8.774, 1.798, 10.153], [4.061, 8.355, 5.591], [2.953, 2.257, 8.976], [8.605, 9.886, 1.634], [5.253, 0.134, 4.628], [10.883, 6.658, 8.594], [2.216, 6.974, 3.952]]}}, "structure_relaxed_by_dft": {"cubic_cell_side_angstrom": 10.893, "positions_angstrom": {"Al": [[1.921, 3.229, 4.321], [10.404, 7.942, 0.817], [3.739, 9.236, 9.429], [7.529, 2.994, 6.27], [6.015, 0.535, 6.117], [9.319, 5.784, 8.54], [6.484, 4.645, 8.781], [7.025, 3.927, 3.854], [3.649, 1.0, 5.172], [4.526, 3.445, 6.241], [2.236, 6.552, 0.034], [6.687, 6.782, 10.435]], "Hf": [[3.07, 0.856, 10.392], [0.789, 8.501, 8.554], [1.459, 0.219, 2.957], [6.9, 9.574, 0.771], [7.051, 8.555, 8.02], [9.654, 2.732, 8.604], [9.625, 9.298, 3.364], [3.808, 5.688, 3.646], [5.755, 8.838, 4.744], [0.7, 5.603, 6.694], [2.098, 8.689, 5.0], [8.46, 6.947, 5.511], [1.693, 3.76, 9.116], [9.667, 2.055, 3.749], [7.114, 6.695, 2.508], [4.081, 8.489, 1.925], [8.98, 10.575, 6.728]], "La": [[0.205, 5.759, 2.998], [1.377, 0.967, 7.252], [4.626, 4.388, 0.561], [8.486, 3.592, 0.747], [6.367, 1.382, 9.177], [5.417, 1.218, 2.427], [4.171, 6.55, 7.388], [10.362, 0.148, 0.135]], "O": [[6.576, 9.814, 6.383], [7.661, 8.264, 3.94], [7.355, 5.644, 0.768], [7.439, 1.306, 6.659], [10.069, 3.615, 2.53], [2.873, 9.527, 3.136], [0.182, 9.164, 1.899], [8.946, 10.871, 4.658], [3.779, 9.563, 0.318], [5.054, 8.453, 8.512], [0.475, 2.049, 9.574], [6.507, 7.28, 6.234], [2.57, 7.674, 9.549], [8.583, 3.266, 4.953], [2.114, 10.153, 9.037], [7.424, 2.582, 2.719], [7.397, 8.385, 10.055], [9.106, 7.302, 1.896], [9.623, 4.484, 9.703], [3.134, 1.376, 3.474], [4.734, 1.542, 6.679], [7.814, 3.62, 7.877], [2.617, 4.214, 2.996], [0.663, 6.632, 0.777], [9.439, 5.655, 6.725], [5.215, 4.231, 7.652], [10.475, 8.798, 10.162], [10.13, 7.456, 4.46], [3.44, 6.633, 1.362], [1.692, 0.539, 0.962], [9.95, 1.442, 7.091], [8.789, 8.443, 6.854], [10.859, 9.955, 7.428], [5.345, 5.862, 9.7], [6.482, 0.537, 0.447], [2.583, 10.632, 5.747], [7.845, 5.538, 3.999], [0.913, 4.61, 4.984], [7.607, 6.209, 8.805], [2.353, 5.094, 7.745], [7.888, 10.376, 8.475], [4.179, 2.065, 0.602], [6.455, 3.515, 10.185], [0.275, 3.784, 7.63], [5.65, 4.764, 2.817], [5.211, 7.288, 3.421], [6.074, 3.291, 5.239], [0.716, 1.895, 4.296], [2.431, 4.836, 10.582], [1.553, 7.582, 6.69], [2.942, 2.674, 5.669], [0.52, 9.839, 4.327], [5.94, 7.68, 0.996], [4.544, 0.018, 9.29], [10.32, 0.692, 2.409], [4.065, 5.057, 5.444], [5.715, 9.703, 2.511], [8.748, 1.778, 10.117], [4.038, 8.328, 5.583], [2.954, 2.287, 8.923], [8.569, 9.881, 1.623], [5.202, 0.105, 4.634], [10.865, 6.618, 8.553], [2.243, 6.965, 3.894]]}}, "run_times": ["melt and quench on the learned potential PET-MAD-S 1.6 (with VASP's single points, to correct its pressure), 6 runs (101 atoms): 6,177 to 13,662 s each on 4 vCPUs (AMD EPYC, Intel Xeon).", "r²SCAN+rVV10 relaxation in VASP, 6 runs (101 atoms): 425 to 1,100 s each on 16 vCPUs (AMD EPYC, Intel Xeon).", "r²SCAN response to a field in VASP, 4 runs (101 atoms): 1,762 to 2,155 s each on 16 vCPUs (AMD EPYC, Intel Xeon).", "r²SCAN+rVV10 force constants in VASP, 4 runs (101 atoms): 920 to 1,215 s each on 16 vCPUs (AMD EPYC, Intel Xeon).", "r²SCAN+rVV10 elastic constants in VASP, 6 runs (101 atoms): 946 to 4,918 s each on 16 vCPUs (AMD EPYC, Intel Xeon).", "HSE06 levels in VASP, 4 runs (101 atoms): 208 to 373 s each on 16 vCPUs (AMD EPYC).", "r²SCAN optical spectrum in VASP, 4 runs (101 atoms): 671 to 1,055 s each on 16 vCPUs (AMD EPYC, Intel Xeon)."]}